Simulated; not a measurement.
{"molecule": "TaCl3(OEt)", "what": "The cross section and rate for the ionisation of trichloro(ethoxo)tantalum by electrons, with its polarisability, in the gas", "formula": "C2H5Cl3OTa", "ligands": {"OEt": "ethoxo"}, "about": "Each species is calculated as one molecule in vacuum, in its lowest form found. Molecules are chosen to fill series, and some have never been made.", "series": ["The ions of MCl3(OEt), in the gas", "The ions of TaCl3X, in the gas", "The ions of TaClₙ(OEt), in the gas", "The ions of TaCl₄₋ₙ(OEt)ₙ, in the gas"], "method": {"structure": "The lowest form found of the neutral, a doublet, from starts that the learned potential OrbMol-v2 proposed. It was relaxed in ωB97X-D3(BJ), in PySCF.", "cross_section": "The binary-encounter-Bethe (BEB) model of Kim and Rudd (Phys. Rev. A 50, 3954), a formula with no fitted constant, on the binding and kinetic energies of Hartree–Fock orbitals from PySCF 2.15.1. Those are in def2-TZVP. The level with the largest share (95%) of the orbital that ωB97X-D3(BJ)'s ion lacks is moved to ωB97M-V's vertical ionisation energy, as is any that lies above that, and the others keep Hartree–Fock's energies, which are often too deep. The rates depend strongly on those levels, so they're rougher than the peak. It's the total over all the ions that a collision gives, but leaves out excitation followed by autoionisation. Orbitals of like energies are listed together. Atoms beyond Ne have that basis uncontracted, and SBKJC core potentials, after Huo and Kim (Chem. Phys. Lett. 319, 576). Ionisation from those cores is left out.", "on_G₀W₀'s_levels": "The same sum, on ωB97X-D3(BJ)'s orbitals in that basis, with their binding energies from PySCF's G₀W₀ (density-fitted, by analytic continuation), and with no level moved. Each estimates a band of the photoelectron spectrum, without spin–orbit coupling, though beyond about 20 eV a real band often breaks up into satellites. Levels that DFT puts deeper than 40 eV only keep DFT's energies, and are marked so. A level's make-up is Löwdin's, in the free atoms' orbitals. Each spin has levels of its own, which only roughly stand for the ion's multiplets.", "dipole_and_polarisability": "ωB97M-V without its VV10 term, in PySCF, with all electrons in x2c-TZVPPall and diffuse functions. The polarisability is the electronic part alone, from the dipole in small static fields."}, "checks_against_measurements": ["On 1 measured peak cross section of a transition metal's compound, BEB on Hartree–Fock's levels is off by 0.30 Å² (2.0%), but that is too few to judge. BEB on G₀W₀'s levels is off by 9.7%.", "The rates, and the cross sections away from the peak, aren't checked.", "On 23 measured first photoelectron bands of transition metals' compounds (mostly closed shells), G₀W₀ is off by a mean of 0.25 eV (2.6%) and at most 0.7 eV, which passes the limit of 5% that was set beforehand. Their deeper levels aren't checked.", "On 16 measured polarisabilities (of hydrides, halides, three metallocenes and OsO4), ωB97M-V is off by a mean of 0.31 Å³ (3.6%), which passes the limit of 6% that was set beforehand, as do its trends. It had no case like this one, so this counts as unchecked."], "vertical_ionisation_energy_eV": {"ωB97M-V": 7.27, "PBE0-D3(BJ)": 7.14, "r²SCAN-D4": 7.02, "B2GP-PLYP-D3(BJ)": 6.98, "CCSD(T)": 7.06}, "Hartree–Fock_orbitals_[binding_eV,kinetic_eV,electrons]": [[9.1, 42.3, 1, "moved to the ionisation energy"], [12.3, 26.1, 2], [12.5, 31.1, 2], [12.6, 26.8, 2], [13.0, 23.9, 1], [13.3, 28.9, 3], [13.4, 28.9, 1], [13.7, 38.1, 1], [13.8, 33.3, 1], [14.0, 25.6, 3], [14.1, 28.6, 3], [14.4, 27.2, 1], [15.0, 25.5, 2], [15.4, 29.7, 2], [15.5, 36.1, 2], [17.3, 45.5, 2], [18.5, 43.5, 1], [18.6, 31.3, 1], [18.6, 36.9, 2], [23.8, 40.8, 2], [28.3, 40.5, 2], [29.4, 15.7, 6], [37.0, 71.4, 2], [50.1, 47.0, 1], [51.6, 46.2, 3], [52.5, 46.0, 2], [90.4, 35.9, 2], [306.9, 435.9, 4], [560.4, 794.4, 2]], "BEB_cross_section_Å²": {"8 eV": 0.0847, "10 eV": 0.323, "12 eV": 0.53, "15 eV": 2.0, "20 eV": 6.43, "30 eV": 12.7, "50 eV": 18.0, "70 eV": 19.3, "100 eV": 18.9, "200 eV": 15.1, "500 eV": 8.86, "1000 eV": 5.38}, "its_peak": {"eV": 76, "Å²": 19.3}, "BEB_rate_coefficient_for_Maxwellian_electrons_m³_per_s": {"kT = 2 eV": {"value": 4.8e-16, "with_the_methods'_highest_and_lowest_ionisation_energies": [4.8e-16, 5.5e-16]}, "kT = 3 eV": {"value": 3.5e-15, "with_the_methods'_highest_and_lowest_ionisation_energies": [3.5e-15, 3.7e-15]}, "kT = 5 eV": {"value": 2.3e-14, "with_the_methods'_highest_and_lowest_ionisation_energies": [2.3e-14, 2.4e-14]}, "kT = 10 eV": {"value": 1.3e-13, "with_the_methods'_highest_and_lowest_ionisation_energies": [1.3e-13, 1.3e-13]}}, "on_G₀W₀'s_levels": {"G₀W₀_levels_[binding_eV,kinetic_eV,electrons,make-up]": [[7.1, 41.8, 1, "62% Ta 5d, 24% Cl 3p"], [11.4, 31.4, 4, "78% Cl 3p"], [11.6, 30.9, 2, "80% Cl 3p"], [12.1, 32.8, 2, "66% Cl 3p"], [12.2, 24.9, 1, "81% Cl 3p"], [12.4, 29.9, 3, "64% Cl 3p"], [12.6, 25.6, 1, "69% Cl 3p, 22% Ta 5d"], [12.6, 32.0, 1, "56% Cl 3p"], [13.0, 25.8, 4, "67% Cl 3p"], [13.2, 29.2, 2, "70% Cl 3p"], [13.8, 26.4, 2, "66% Cl 3p"], [14.3, 33.3, 3, "38% C 2p, 26% H 1s"], [14.4, 30.3, 1, "38% C 2p, 26% H 1s"], [15.6, 43.4, 2, "46% C 2p, 34% O 2p"], [17.0, 37.3, 2, "44% C 2p, 29% O 2p"], [17.0, 44.1, 1, "39% O 2p, 34% C 2p"], [17.1, 30.2, 1, "54% C 2p, 22% H 1s"], [21.3, 42.3, 2, "31% C 2s, 29% H 1s"], [24.5, 15.8, 6, "90% Cl 3s"], [24.8, 42.2, 2, "50% C 2s, 25% H 1s"], [31.4, 71.5, 2, "64% O 2s"], [46.0, 46.5, 2, "98% Ta 5p", "DFT's"], [46.9, 46.1, 4, "97% Ta 5p", "DFT's"], [80.9, 36.5, 2, "98% Ta 5s", "DFT's"], [280.9, 435.5, 4, "99% C 1s", "DFT's"], [524.2, 793.8, 2, "100% O 1s", "DFT's"]], "BEB_cross_section_Å²": {"8 eV": 0.108, "10 eV": 0.357, "12 eV": 0.711, "15 eV": 3.31, "20 eV": 8.54, "30 eV": 15.6, "50 eV": 21.2, "70 eV": 22.3, "100 eV": 21.6, "200 eV": 17.0, "500 eV": 9.91, "1000 eV": 5.99}, "its_peak": {"eV": 72, "Å²": 22.4}, "BEB_rate_coefficient_for_Maxwellian_electrons_m³_per_s": {"kT = 2 eV": 6.6e-16, "kT = 3 eV": 4.8e-15, "kT = 5 eV": 3.1e-14, "kT = 10 eV": 1.6e-13}, "agreement": "Its first level, at 7.12 eV, is 2% below ωB97M-V's vertical ionisation energy without its spin–orbit shift. Its peak is 16% above that on Hartree–Fock's levels, and its rate at kT = 3 eV is 39% above theirs."}, "in_ωB97M-V": {"dipole_moment_D": 3.86, "mean_polarisability_Å³": 17.2}, "atoms_in_ωB97X-D3(BJ)_Å": "Ta 0.000 0.000 0.000; Cl -2.274 0.073 0.341; Cl 0.249 1.790 -1.425; Cl 1.638 0.457 1.547; C 0.627 -2.169 -2.695; C 0.521 -2.789 -1.315; O 0.260 -1.803 -0.325; H 0.825 -2.943 -3.440; H 1.440 -1.440 -2.732; H -0.305 -1.665 -2.965; H 1.449 -3.295 -1.034; H -0.294 -3.516 -1.269", "run_times": ["ωB97X-D3(BJ) relaxations of a neutral species, with its vibrations, and its single points in four functionals and with spin–orbit coupling, and its ions at that structure, its Hartree–Fock orbitals and its dipole in small fields, in PySCF (12 atoms): 1,949 s on 8 vCPUs (AMD EPYC).", "ωB97X-D3(BJ) single points of a neutral and its cation, with the neutral's Hartree–Fock orbitals and G0W0 levels, in PySCF (12 atoms): 216 s on 8 vCPUs (Intel Xeon)."]}